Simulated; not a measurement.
{"formula": "BaEr2Si3O10", "space_group": "P2_1/m", "property": "dielectric response", "method": {"name": "r²SCAN perturbation theory, at 0 K", "program": "our DFT code", "known_error": "In our tests against measurements, in r²SCAN, electronic permittivities of main-group and closed-shell compounds were typically 4% too high (65 crystals), and static ones under 20 were 4% off (85, mostly measured at room temperature); in oxides with 4f in the core, three electronic ones were within 7% and four static ones under 30 were 1 to 22% off."}, "notes": ["The indices and the reflectance, at normal incidence, hold well below the gap and above the vibrations, and the polarisability is by Clausius and Mossotti's relation. A single permittivity is a mean over directions, and the single index and the reflectance follow from the mean electronic permittivity. The principal indices are listed lowest first, and the birefringence is their spread.", "Tensors have x along a and y in the plane of a and b, and a Born tensor is that of the atom at its site's listed position, with a row for each direction of the field. An element's sites are numbered in the structure's order.", "The listed frequencies are harmonic, at Γ and transverse, with each degenerate set given once. Stability away from Γ wasn't calculated.", "The remaining notes are on the crystal's structure and ground state.", "Er is calculated as trivalent, with its 4f electrons held in the core, so their moment and levels are left out. Its PAW file is pslibrary's, regenerated with an added f projector that was set by agreement with VASP.", "The gap in r²SCAN is usually too narrow, but the 4f levels that are left out, above all Pr's and Tb's, can really lie inside a wide gap, and make the real one narrower still."], "structure": {"cell": {"a": 5.376, "b": 12.154, "c": 6.822, "beta": 106.68}, "sites": [["Ba", "2e", 0.2396, 0.25, 0.4812], ["Er", "4f", 0.1549, 0.5999, 0.1823], ["Si", "2e", 0.4196, 0.25, 0.0119], ["Si", "4f", 0.3048, 0.5599, 0.7131], ["O", "2e", 0.1241, 0.25, 0.8637], ["O", "2e", 0.634, 0.25, 0.8881], ["O", "4f", 0.1034, 0.5488, 0.8528], ["O", "4f", 0.1612, 0.6207, 0.5008], ["O", "4f", 0.438, 0.056, 0.6924], ["O", "4f", 0.4519, 0.1426, 0.162]], "relaxed_in": "r²SCAN", "starting_structure": "a measured one from the Crystallography Open Database"}, "values": {"static_permittivity": 9.67, "electronic_permittivity": 3.05, "ionic_permittivity": 6.62, "refractive_index": 1.75, "principal_refractive_indices": [1.735, 1.745, 1.76], "birefringence": 0.026, "reflectance_below_the_gap": 0.074, "electronic_polarisability_Å3_per_formula_unit": 20.7, "static_permittivity_tensor": [[9.67, 0, 0.01], [0, 10.6, 0], [0.01, 0, 8.77]], "electronic_permittivity_tensor": [[3.09, 0, -0.02], [0, 3.01, 0], [-0.02, 0, 3.06]], "born_charges_e": [{"site": "Ba", "mean": 2.7, "tensor": [[2.77, 0, -0.11], [0, 2.82, 0], [-0.1, 0, 2.49]]}, {"site": "Er", "mean": 3.72, "tensor": [[3.9, 0.07, -0.07], [0.01, 3.48, 0.01], [-0.11, 0.05, 3.78]]}, {"site": "Si1", "mean": 3.3, "tensor": [[3.23, 0, 0.18], [0, 3.27, 0], [-0.09, 0, 3.39]]}, {"site": "Si2", "mean": 3.28, "tensor": [[3.16, -0.17, -0.13], [0.13, 3.27, -0.03], [0.05, -0.23, 3.41]]}, {"site": "O1", "mean": -2.0, "tensor": [[-2.42, 0, -0.41], [0, -1.88, 0], [-0.43, 0, -1.71]]}, {"site": "O2", "mean": -2.03, "tensor": [[-2.34, 0, 0.39], [0, -2.13, 0], [0.48, 0, -1.63]]}, {"site": "O3", "mean": -2.06, "tensor": [[-2.17, -0.4, 0.53], [-0.42, -1.75, -0.16], [0.49, -0.15, -2.27]]}, {"site": "O4", "mean": -2.05, "tensor": [[-1.72, 0.28, 0.11], [0.26, -1.6, 0.24], [0.06, 0.33, -2.83]]}, {"site": "O5", "mean": -1.96, "tensor": [[-2.22, -0.55, -0.27], [-0.56, -2.2, 0], [-0.22, 0, -1.46]]}, {"site": "O6", "mean": -1.91, "tensor": [[-1.59, 0.34, -0.2], [0.39, -2.24, 0.71], [-0.2, 0.65, -1.91]]}], "infrared_active_frequencies_cm-1": [59, 87, 95, 96, 110, 119, 128, 162, 176, 184, 206, 219, 223, 231, 260, 269, 287, 300, 308, 346, 349, 368, 376, 416, 441, 450, 459, 476, 497, 523, 525, 544, 564, 652, 700, 851, 856, 904, 911, 944, 967, 986, 1001, 1005, 1070], "permittivity_that_each_adds": [0.73, 0.0, 0.13, 0.46, 0.39, 0.13, 0.04, 0.34, 0.67, 0.37, 0.1, 0.63, 0.28, 0.07, 0.33, 0.02, 0.08, 0.04, 0.19, 0.05, 0.08, 0.08, 0.01, 0.04, 0.0, 0.0, 0.02, 0.23, 0.14, 0.08, 0.1, 0.02, 0.04, 0.07, 0.01, 0.02, 0.1, 0.17, 0.02, 0.1, 0.01, 0.08, 0.08, 0.05, 0.01], "other_optical_frequencies_cm-1": [72, 73, 80, 92, 95, 114, 115, 126, 144, 144, 156, 165, 167, 176, 201, 226, 228, 234, 273, 282, 319, 334, 350, 361, 384, 400, 415, 418, 463, 468, 478, 496, 536, 537, 555, 563, 658, 706, 874, 887, 917, 922, 945, 970, 980, 983, 1009, 1015], "highest_polar_longitudinal_frequency_cm-1": 1089}, "ground_state": {"method": "r²SCAN", "program": "our DFT code", "energy_above_hull_meV_per_atom": 0, "magnetic_order_without_4f_moments": "none"}, "notes_on_the_results": {"notes": ["Of the 6.62 that the ions add to the mean permittivity, 0.73 comes from the vibration at 59 cm⁻¹ (kinetic energy 56% Er, 22% O and 14% Ba), 0.67 from that at 176 cm⁻¹ (51% O, 35% Er and 13% Si) and 0.63 from that at 219 cm⁻¹ (59% O, 26% Er and 15% Si). The polar vibrations' mean frequency, weighted by what each adds and taken over inverse squares, is 128 cm⁻¹.", "The lowest optical vibration's kinetic energy is 56% Er, 22% O and 14% Ba, and the highest one's 61% O and 39% Si.", "The structure's symmetry forbids piezoelectricity."]}, "run_times": {"this_property": ["Our DFT code, r²SCAN DFPT Γ-point phonons, permittivity and Born charges with their ground state (32 atoms, 24 k-points): 18 min on 16 vCPUs (Intel Xeon)."]}}